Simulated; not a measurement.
{"formula": "BiZnInF6", "space_group": "P312", "property": "spin–orbit splittings at the band edges", "method": {"name": "r²SCAN with spin–orbit coupling", "program": "dft", "known_error": "In our tests on 11 semiconductors with no atom heavier than tellurium, r²SCAN's split-off energies were typically 5% under the measured ones (in Carrier and Wei, arXiv:cond-mat/0403409), while its gaps are usually too narrow, and its spin splittings have had only one test against measurement (Sakano et al., arXiv:1205.3005)."}, "notes": ["The bands, and so the gap, were made self-consistent with spin–orbit coupling, with no atom moved.", "Coordinates of k are in the reciprocal axes of the conventional cell.", "The remaining notes are on the crystal's structure and ground state.", "Without spin–orbit coupling, the gap in r²SCAN of a compound of Pb, Bi or Po can be far wider than the real one, as it is in PbTe and Bi₂Te₃.", "With spin–orbit coupling a gap in r²SCAN is usually too narrow, so it needn't be nearer the real one than the gap without."], "values": {"r²SCAN_gap_without_the_coupling_eV": 3.68, "r²SCAN_gap_with_the_coupling_eV": 2.88, "valence_top_at": "near k = (0.67, −0.33, 0.23)", "conduction_bottom_at": "near k = (0.33, 0.33, 0.08)", "valence_spin_splitting_meV": 0, "conduction_spin_splitting_meV": 1000}, "structure": {"cell": {"a": 5.84, "c": 5.622}, "sites": [["Bi", "1a", 0, 0, 0], ["Zn", "1c", "1/3", "2/3", 0], ["In", "1f", "2/3", "1/3", 0.5], ["F", "6l", 0.0571, 0.3625, 0.2019]], "relaxed_in": "r²SCAN", "starting_structure": "a calculated one from the Alexandria database"}, "ground_state": {"method": "r²SCAN", "program": "dft", "energy_above_hull_meV_per_atom": 178, "magnetic_order": "none"}, "notes_on_the_results": {"notes": ["Without the coupling, neither edge is a threefold level that lies clear of the other bands, so no split-off energy is given.", "Spins at the valence edge: the band's two branches lie within 1 meV of each other. The edge is a valley away from the k-points at which time reversal makes them meet, so it has no linear coefficient.", "Spins at the conduction edge: the next level's spin isn't opposed to the edge's. The edge and the nearest level with an opposed spin lie 1.04 eV apart, with their spins along [0 0 1]. The edge is a valley away from the k-points at which time reversal makes them meet, so it has no linear coefficient. Of such points the band comes nearest to the edge at L, 197 meV higher, near which its branches part by 2αk, with α of 0.65 eV Å roughly along [0 1 −2], 0.54 along [2 1 0], and 0.11 at right angles to both."]}, "run_times": {"this_property": ["r²SCAN+SOC single point with band energies (9 atoms, 4×4×4 k-mesh, with a search for the band edges over many further k-points): 16 s on 16 vCPUs (AMD EPYC)."]}}